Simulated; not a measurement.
{"formula": "SrIrZnSn", "space_group": "R3m", "property": "orbital make-up of the electronic states", "method": {"name": "r²SCAN, with Löwdin's projections of the states", "program": "our DFT code", "known_error": "In our tests on 61 crystals, our DFT code and VASP agreed within 0.05 eV on a centre and 1 point on a share nine times in ten, but another choice of orbitals often changes a share by 10 to 60% of itself, and typically moves a centre by 0.1 eV, or by 0.3 for an early metal's d and 0.7 for a metal's p."}, "notes": ["Our DFT code projects the states on free atoms' orbitals, made orthogonal by Löwdin's method, and our own script averages over energy, so counts and shares are approximate.", "A shell's centre is the mean energy of the middle 80% of its filled states, over all its element's atoms, and its marks are the means around their 10% and 90% points. Its count includes its share of the bonds, so a formally empty shell has one too.", "In our tests against measurement (in arXiv:1505.05245 and arXiv:2007.11150), r²SCAN put the d states of Zn and Cd 1.6 to 3.2 eV too high.", "Energies are from the Fermi level, and states are counted down to −12 eV, or −17 for Zn 3d, Sn 5s and Sn 5p. A shell may have gaps between its marks, so its centre is a mean and needn't be a level. Weight in a distant band can pull a mark far out, and the centre too.", "Densities of states are of both spins, and are converged to about 5%, except beside narrow peaks and in dips. Those at the Fermi level are averaged over about 0.1 eV, so beside a steep edge they take in its tail.", "The rest of the states lies in shells that aren't named, such as most elements' outer s, or in no orbital, as between the atoms. Most metals' empty p shells aren't projected on, so their neighbours' counts and shares take in part of that weight.", "The empty d shell of Sr is projected on for the shares, and not for the counts.", "The d shell of Sr is wide enough to take in part of the neighbours' states, so its weight at the Fermi level can be too high.", "These states are calculated without spin–orbit coupling, which would split Ir 5d and Sn 5p."], "values": {"filled_shells": {"Ir 5d": {"electrons_per_atom": 8.5, "centre_eV": -2.23, "lower_mark_eV": -4.3, "upper_mark_eV": -1.0}, "Zn 3d": {"electrons_per_atom": 10.0, "centre_eV": -7.28, "lower_mark_eV": -7.5, "upper_mark_eV": -7.0}, "Sn 5s": {"electrons_per_atom": 1.6, "centre_eV": -7.68, "lower_mark_eV": -9.4, "upper_mark_eV": -3.0}, "Sn 5p": {"electrons_per_atom": 3.3, "centre_eV": -2.92, "lower_mark_eV": -5.9, "upper_mark_eV": -0.5}}, "states_at_the_fermi_level_per_eV_per_atom": 0.25, "mean_states_per_eV_per_atom_in_ranges_from_the_fermi_level": {"−1.5 to 0 eV": 0.55, "−0.3 to 0 eV": 0.29, "0 to 0.3 eV": 0.32, "0 to 1.5 eV": 0.44}, "shares_at_the_fermi_level_percent": {"Ir 5d": 32, "Sn 5p": 29, "Sr 4d": 18, "Sn 5s": 2, "Zn 3d": 1, "the rest": 17}, "states_at_the_fermi_level_per_eV_per_atom_of_its_element": {"Sr 4d": 0.18, "Ir 5d": 0.32, "Zn 3d": 0.01, "Sn 5s": 0.023, "Sn 5p": 0.3}}, "structure": {"cell": {"a": 4.437, "c": 16.996}, "sites": [["Sr", "3a", 0, 0, 0], ["Ir", "3a", 0, 0, 0.1928], ["Zn", "3a", 0, 0, 0.5432], ["Sn", "3a", 0, 0, 0.8043]], "relaxed_in": "r²SCAN", "starting_structure": "a calculated one from the Alexandria database"}, "ground_state": {"method": "r²SCAN", "program": "our DFT code", "energy_above_hull_meV_per_atom": 78, "magnetic_order": "none"}, "notes_on_the_results": {"notes": ["Within 1.5 eV of the Fermi level the density of states, per eV and atom and averaged over about 0.1 eV, is highest (1.10) at −1.10 eV. It stays above half of that from −1.23 to −0.93 eV. Within 1.5 eV of the Fermi level it is lowest (0.21) at +1.30 eV."]}, "run_times": {"this_property": ["Our DFT code, r²SCAN single point with density of states, 2 runs (4 atoms, 10×10×10 k-mesh, 18×18×18 k-mesh for the density of states): 18 to 26 s each on 16 vCPUs (AMD EPYC).", "Of these, the runs added for the analysis of the shells (methods run: r²SCAN) used 4.8 vCPU-minutes.", "Of these, the runs added for the analysis of the Fermi level (methods run: r²SCAN) used 6.9 vCPU-minutes.", "A calculation may also rest on runs that weren't added for it."]}}